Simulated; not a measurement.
{"formula": "Zr5InPb3", "space_group": "P6_3/mcm", "property": "optical response and colour of a metal", "method": {"name": "r²SCAN", "program": "dft", "known_error": "In our tests on 21 metals, its reflectance near 633 nm missed the measured one by 4 percentage points in the median, but by 19 to 28 in copper, TiN and AuAl₂, and in an earlier test by 38 in VN."}, "notes": ["The spectrum is that of independent particles, without local fields or spin–orbit coupling. The free electrons' damping isn't calculated, but taken as 0.1 eV. The transitions between bands are smeared by 0.1 eV, and their lifetimes, which would smooth peaks and dips, are left out.", "A reflectance is a flat surface's at normal incidence, and the colour is that of its mirror reflection in daylight. They and ε are means over polarisations. The film is free-standing and has that mean ε, and the sunlight is AM1.5G. The sphere is far smaller than the wavelength, and a value for a range is a mean over photon energy.", "The lowest plasmon is taken as the first energy at which ε₁ rises through zero with an ε₂ under 2, or under 5 if that zero is sharp. The strongest peak of energy loss can lie far higher. Over 8 eV ε₁ often grazes zero, so the plasmon can be many eV wide, and another zero could have counted. Its energy hasn't been tested against measurement."], "structure": {"cell": {"a": 8.907, "c": 6.01}, "sites": [["Zr", "4d", "1/3", "2/3", 0], ["Zr", "6g", 0.2789, 0, 0.25], ["In", "2b", 0, 0, 0], ["Pb", "6g", 0.6168, 0, 0.25]], "relaxed_in": "r²SCAN", "starting_structure": "a calculated one from the Materials Project"}, "values": {"unscreened_plasma_energy_of_free_electrons_eV": 2.64, "least_unscreened_plasma_energy_over_polarisations_eV": 1.94, "polarisation_of_plasmon_and_onset": "along c", "lowest_plasmon_eV": 15.75, "interband_onset_eV": null, "reflectance_percent": {"450 nm": 46, "550 nm": 47, "633 nm": 51, "650 nm": 52}, "permittivity_at_633_nm": {"ε1": 3.0, "ε2": 20}, "interband_ε2": {"0.5 eV": 53, "0.75 eV": 31, "1 eV": 24, "1.25 eV": 19, "1.5 eV": 22, "2 eV": 19, "3 eV": 15, "5 eV": 13}, "colour_CIELAB": {"L*": 75, "a*": 2, "b*": 2, "C*": 3}, "sunlight_absorbed_by_an_opaque_piece_percent": 48, "daylight_through_a_10_nm_film_percent": 26, "width_of_hyperbolic_range_eV": 0.0, "absorption_of_a_small_sphere_in_water_um2_per_um3": {"400 to 700 nm": 13, "700 to 1350 nm": 4.9}, "mean_interband_ε2_from_800_to_2500_nm": 27}, "ground_state": {"method": "r²SCAN", "program": "dft", "energy_above_hull_meV_per_atom": 0, "magnetic_order": "none"}, "notes_on_the_results": {"notes": ["The free electrons' plasma energy is 2.64 eV (1.9 across c and 3.7 along c). The plasmon is given for light polarised along c, where the crystal conducts best. That polarisation's ε₁ first rises through zero at 2.01 eV, but with an ε₂ of 14 that is too damped to count as a plasmon. The lowest zero that is sharp, or has little loss, is the plasmon at 15.75 eV.", "For light polarised along c, the ε₂ of the transitions between bands is already over 1 at 0.3 eV, the lowest energy that is looked at, so no onset is given. A clear window, in which it stays under 1 just above the plasmon, is looked for only where the plasmon lies under 5 eV.", "At 633 nm, by axis, ε is 5.0 + 22i across c and −0.84 + 14i along c. Depending on the polarisation, it reflects 52% across c and 49% along c, a contrast of 3 points.", "The absorption of a small sphere of it in water has no strong, clear peak between 0.5 and 5 eV, but rises to 43 μm² per μm³ by 5 eV. The sphere's plasmon needs ε₁ near −3.5 and a small ε₂.", "From 0.68 eV to 2.01 eV, ε₁ is negative for one polarisation and positive for another, and that is the widest of several such stretches. But to count as hyperbolic it has to be larger in size than ε₂ in both, and no such range is 0.05 eV wide. Within that stretch it comes nearest at 0.97 eV, where ε is 7.2 + 23i across c and −9.6 + 31i along c."]}, "run_times": {"this_property": ["r²SCAN single point with independent-particle optics (18 atoms, 175 k-points, 166 empty bands, k·p interpolation between the k-points): 55 min on 4 vCPUs (AMD EPYC)."]}}